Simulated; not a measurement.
{"formula": "CsTlTiSe3", "space_group": "C2/m", "property": "relaxed structure and formation energy", "method": {"name": "r²SCAN+rVV10", "program": "our DFT code"}, "notes": ["A learned potential took the relaxation's first steps, and DFT finished it. No distortion of lower symmetry was looked for, except any that an order of spins or orbitals brings, so the crystal may be unstable against one.", "The values with spin–orbit coupling rest on a further run, with no atom moved. All the others leave it out. In our tests on six compounds, our DFT code and VASP differed by 0.01 eV per atom on average in the coupling's effect on the formation energy.", "The hull is built from a list of measured and predicted phases of these elements, in the same method. Most of those were relaxed by a learned potential and then loosely by DFT, which in a few left the potential's cell as it was.", "In our tests the cohesive energies of 22 transition metals missed by 0.4 eV per atom on average, and a compound carries its elements' errors in proportion.", "Without spin–orbit coupling, which lowers free atoms of Tl, Pb, Bi and Po, the cohesive energy is too high.", "A label such as Se1 counts that element's sites, in the structure's order.", "The formation energy is relative to bcc Cs, hcp Tl, ω-Ti (lower in r²SCAN+rVV10 than its usual form) and trigonal Se.", "Our list of phases has no other structure of this formula, so none was compared.", "The gap in r²SCAN+rVV10 is typically 20 to 30% too narrow, by our tests."], "values": {"formation_energy_eV_per_atom": -1.18, "energy_above_hull_meV_per_atom": 25, "cohesive_energy_eV_per_atom": 3.87, "band_gap_eV": 1.55, "gap_is_direct": true, "least_direct_gap_eV": 1.55, "density_g_per_cm3": 5.05, "volume_Å3_per_atom": 34.08, "magnetic_order": "none", "formation_energy_with_spin_orbit_eV_per_atom": -1.156, "band_gap_with_spin_orbit_eV": 1.53, "least_direct_gap_with_spin_orbit_eV": 1.55, "dimensions_of_bonding": 3, "is_polar": false, "nearest_neighbours_Å": {"Ti–Se": 2.33, "Tl–Se": 3.02, "Cs–Se": 3.62}, "neighbours": {"Cs": "9 Se (7 at 3.62 to 3.86 and 2 at 4.39 Å), 4 Ti (1 at 4.28, 1 at 4.36 and 2 at 4.42 Å) and 1 Tl at 4.36 Å", "Tl": "5 Se at 3.02 to 3.59 Å [2 more Se at 3.80 Å]", "Ti": "4 Se (1 at 2.33, 1 at 2.34 and 2 at 2.44 Å) [TiSe₄ tetrahedron, angles 96 to 114°]", "Se1": "2 Ti at 2.44 Å (84° apart) and 4 Cs (2 at 3.86 and 2 at 4.39 Å)", "Se2": "1 Ti at 2.33 Å, 3 Tl (1 at 3.11 and 2 at 3.59 Å) and 2 Cs at 3.62 and 3.64 Å", "Se3": "1 Ti at 2.34 Å, 2 Tl at 3.02 and 3.44 Å and 3 Cs (2 at 3.67 and 1 at 3.69 Å)"}, "shortest_distances_of_other_pairs_Å": {"Ti–Ti": 3.28, "Tl–Ti": 3.76}, "lowest_mixture_of_other_formulas": [{"formula": "Cs2TiSe3", "space_group": "Cmcm", "share_of_atoms": 0.5, "formation_energy_eV_per_atom": -1.516, "structure_is_by_analogy": true}, {"formula": "Tl4TiSe4", "space_group": "P2_1/c", "share_of_atoms": 0.375, "formation_energy_eV_per_atom": -0.757, "structure_is_from": "the Materials Project"}, {"formula": "TiSe2", "space_group": "P-3m1", "share_of_atoms": 0.125, "formation_energy_eV_per_atom": -1.304, "structure_is_from": "the Materials Project"}], "energy_above_that_mixture_meV_per_atom": 25}, "structure": {"cell": {"a": 13.742, "b": 7.158, "c": 10.118, "beta": 124.74}, "sites": [["Cs", "4i", 0.2011, 0, 0.8303], ["Tl", "4i", 0.3944, 0, 0.6069], ["Ti", "4i", 0.1175, 0, 0.1865], ["Se", "4g", 0, 0.2528, 0], ["Se", "4i", 0.1196, 0, 0.4187], ["Se", "4i", 0.313, 0, 0.2599]], "relaxed_in": "r²SCAN+rVV10", "before_relaxation": {"source": "a guess, made by putting other elements into another crystal's structure, and relaxing or resizing it with learned potentials", "space_group": "C2/m", "cell": {"a": 14.096, "b": 7.234, "c": 10.273, "beta": 125.97}, "sites": [["Cs", "4i", 0.2013, 0, 0.8296], ["Tl", "4i", 0.3963, 0, 0.6102], ["Ti", "4i", 0.1178, 0, 0.1868], ["Se", "4g", 0, 0.2506, 0], ["Se", "4i", 0.1214, 0, 0.4175], ["Se", "4i", 0.3098, 0, 0.2586]]}}, "notes_on_the_results": {"notes": ["Through its 5 Se, Tl shares edges with 3 Tl and 1 Ti, and corners with 2 Tl (Tl–Se–Tl 173°) and 3 Ti. Through its 4 Se, Ti shares edges with 1 Tl and 1 Ti, and corners with 3 Tl. That count leaves out Cs.", "The relaxed crystal is itself among the listed phases, one built by analogy with a form of CsRbTiSe₃.", "No moments survive from a start with parallel spins.", "The band gap is direct, at Γ. The valence bands are as high at the zone-boundary point k = (0.5, 0.5, 0), to within 0.01 eV. The conduction bands are as low at the zone-boundary point k = (0, 0, 0.5), to within 0.01 eV. Here k is in the reciprocal axes of the conventional cell."], "on_the_method": {"known_error": "On compounds with a large volume per atom in our tests, it missed measured formation enthalpies by 0.06 eV per atom and volumes by 1.7% on average. Its competing phases and elements may have used any of our builds. Put on one zero, their energies agreed within 0.13 meV per atom in nine of ten, but about one magnetic run in fifty ended in another state."}}, "run_times": {"relaxation_and_ground_state": ["The learned potential PET-MAD, first guess at the structure, which DFT may not use (12 atoms): 14 s on 4 vCPUs (AMD EPYC).", "Our DFT code, r²SCAN+rVV10 single point, 2 runs (12 atoms): 14 s (18 k-points) and 31 s (30 k-points, spin-polarised) on 4 vCPUs (Intel Xeon).", "Our DFT code, r²SCAN+rVV10 single point (12 atoms, 108 k-points): 9 s on 16 vCPUs (AMD EPYC).", "Our DFT code, r²SCAN+rVV10 relaxation (12 atoms, 30 k-points, 7 steps): 12 s on 16 vCPUs (Intel Xeon).", "Our DFT code, r²SCAN+rVV10 single point with band energies, 2 runs (12 atoms, 30 k-points): 9 s (bands at 73 k-points) and 12 s (bands at 55 k-points) on 16 vCPUs.", "Our DFT code, r²SCAN+rVV10+SOC single point with band energies (12 atoms, 18 k-points, bands at 11 k-points): 9 s on 16 vCPUs (AMD EPYC).", "Together these used 18 vCPU-minutes."]}}